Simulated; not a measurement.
{"formula": "CoAuS2", "space_group": "P2/c", "property": "relaxed structure and formation energy", "method": {"name": "r²SCAN", "program": "dft", "known_error": "On compounds other than oxides and halides in our tests, it missed measured formation enthalpies by 0.06 eV per atom and volumes by 1.6% on average. Its competing phases and elements may have used any of our builds. Put on one zero, their energies agreed within 0.13 meV per atom in nine of ten, but about one magnetic run in fifty ended in another state."}, "notes": ["A learned potential took the relaxation's first steps, and DFT finished it. No distortion of lower symmetry was looked for, except any that an order of spins or orbitals brings, so the crystal may be unstable against one.", "The values with spin–orbit coupling rest on a further run, with no atom moved. All the others leave it out.", "The hull is built from a list of measured and predicted phases of these elements, in the same method. Most of those were relaxed by a learned potential and then loosely by DFT, which in a few left the potential's cell as it was.", "In our tests the cohesive energies of 22 transition metals missed by 0.4 eV per atom on average, and a compound carries its elements' errors in proportion.", "The formation energy is relative to ferromagnetic fcc Co (lower in r²SCAN than its usual form), fcc Au and orthorhombic S₈."], "caution": "Some of these results are doubtful; see the notes after them.", "values": {"formation_energy_eV_per_atom": -0.373, "energy_above_hull_meV_per_atom": 68, "cohesive_energy_eV_per_atom": 3.89, "band_gap_eV": 0.17, "gap_is_direct": true, "least_direct_gap_eV": 0.17, "density_g_per_cm3": 8.0, "volume_Å3_per_atom": 16.6, "magnetic_order": "none", "formation_energy_with_spin_orbit_eV_per_atom": -0.368, "band_gap_with_spin_orbit_eV": 0.12, "least_direct_gap_with_spin_orbit_eV": 0.12, "dimensions_of_bonding": 3, "is_polar": false, "nearest_neighbours_Å": {"Co–S": 2.22, "Au–S": 2.35}, "neighbours": {"Co": "6 S (2 at 2.22, 2 at 2.26 and 2 at 2.31 Å) [CoS₆ octahedron, angles 82 to 98°]", "Au": "2 S at 2.35 Å (180° apart) and 2 Au at 2.94 Å [2 more S at 3.40 Å]", "S": "3 Co (1 at 2.22, 1 at 2.26 and 1 at 2.31 Å) and 1 Au at 2.35 Å"}, "shortest_distances_of_other_pairs_Å": {"Co–Co": 3.36, "Co–Au": 3.61}, "lowest_mixture_of_other_formulas": [{"formula": "Co3S4", "space_group": "Fd-3m", "share_of_atoms": 0.438, "formation_energy_eV_per_atom": -0.541, "structure_is_from": "the Materials Project"}, {"formula": "Au2S", "space_group": "Pn-3m", "share_of_atoms": 0.375, "formation_energy_eV_per_atom": -0.112, "structure_is_from": "the Materials Project"}, {"formula": "CoS2", "space_group": "Pa-3", "share_of_atoms": 0.188, "formation_energy_eV_per_atom": -0.46, "structure_is_from": "the Materials Project"}], "energy_above_that_mixture_meV_per_atom": -8}, "structure": {"cell": {"a": 6.783, "b": 3.361, "c": 5.881, "beta": 97.93}, "sites": [["Co", "2e", 0, 0.249, 0.25], ["Au", "2b", 0.5, 0.5, 0], ["S", "4g", 0.1702, 0.2685, 0.9467]], "relaxed_in": "r²SCAN", "before_relaxation": {"source": "a calculated one from the Alexandria database", "space_group": "P2/c", "cell": {"a": 6.817, "b": 3.374, "c": 5.923, "beta": 98.05}, "sites": [["Co", "2e", 0, 0.2461, 0.25], ["Au", "2b", 0.5, 0.5, 0], ["S", "4g", 0.167, 0.2692, 0.947]]}}, "notes_on_the_results": {"notes": ["With a gap as narrow as this crystal's, r²SCAN can put the wrong valley lowest, as it does in Ge.", "Through its 6 S, Co shares edges with 6 Co. That count leaves out Au.", "The crystal lies 68 meV per atom above another structure of this formula, one from OQMD in space group R-3m. That structure has a formation energy of −0.441 eV per atom and 16.9 Å³ per atom, and is listed with 4 atoms in its primitive cell. On its own mesh of k-points, that structure's gap is 0.6 eV in r²SCAN (a full calculation, which looks between those k-points, may find it up to 1 eV narrower, or closed).", "No lower state came from starting with parallel or opposed spins.", "The band gap is direct, at the zone-boundary point k = (0, 0.5, 0). Here k is in the reciprocal axes of the conventional cell.", "Spin–orbit coupling changes the gap by at most a third, and on average narrows the direct gaps by under a third of the least one, so the bands are taken not to be inverted by it.", "In r²SCAN, a gap as narrow as this crystal's is often half the real one, or less."]}, "run_times": {"relaxation_and_ground_state": ["The learned potential PET-OMat, first guess at the structure, which DFT may not use (8 atoms): 9 s on 4 vCPUs (AMD EPYC).", "r²SCAN single point, 12 runs (8 atoms): from 9 s (90 k-points) to 51 s (210 k-points, spin-polarised, light settings) on 4 vCPUs (Intel Xeon), summing to 4.9 min.", "r²SCAN single point, 3 runs (16 atoms, spin-polarised, light settings): from 9 s (100 k-points) to 31 s (120 k-points) on 16 vCPUs, summing to 59 s.", "r²SCAN relaxation (8 atoms, 140 k-points, 6 steps): 8 s on 16 vCPUs (Intel Xeon).", "r²SCAN single point with band energies (8 atoms, 180 k-points, bands at 259 k-points): 6 s on 16 vCPUs (AMD EPYC).", "r²SCAN single point with band energies (8 atoms, 180 k-points, bands at 16 k-points): 15 s on 4 vCPUs (Intel Xeon).", "r²SCAN+SOC single point with band energies, 2 runs (8 atoms, 90 k-points): 10 s (bands at 14 k-points) and 11 s (with a search for the band edges over many further k-points) on 16 vCPUs (Intel Xeon).", "Together these used 46 vCPU-minutes."]}}